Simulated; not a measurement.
{"series": "Responses to fields and strains: GaN with 6 X on cation sites and 6 Sn on cation sites, in a cell of 48 formula units, stress-free", "what_changes": "the element X", "about": "These values are gathered from the members' own records, and the series may have further members that aren't given here. A pair of members is compared in the methods that have both. The methods disagree on it if two put it in opposite orders, each by more than any stated margin, and it's otherwise too close to tell if one is within that margin. Signs are counted likewise. A percentage is null where the mean size is within the margin. Agreement between methods doesn't show that they're right.", "quantities": [{"quantity": "the wurtzite phase's static permittivity along c", "methods_and_checks": ["DFT, for one domain at 0 K, from structures that the learned potential PET-MAD proposed. Each functional has its own relaxations. Against measurements, the static permittivity of stress-free cells in r²SCAN+rVV10 had errors of +0 to +1% (2 values) in GaN."], "members": [{"member": "Be", "r²SCAN+rVV10": 11.73, "r²SCAN": 11.82, "PBEsol": 12.53, "LDA": 12.0, "HSE06": 11.35}, {"member": "Mg", "r²SCAN+rVV10": 11.36, "r²SCAN": 11.45, "PBEsol": 12.29, "LDA": 11.74, "HSE06": 10.95}, {"member": "Ca", "note": "Its own record lists a doubt. In PBEsol the wurtzite phase's gap is under 0.6 eV, where a functional's error in the gap can weigh heavily on the responses.", "r²SCAN+rVV10": 11.97, "r²SCAN": 12.04, "PBEsol": 12.95, "LDA": 12.4, "HSE06": 11.41}, {"member": "Sr", "note": "Its own record lists a doubt. In r²SCAN+rVV10, r²SCAN and LDA the wurtzite phase's gap is under 0.6 eV, where a functional's error in the gap can weigh heavily on the responses.", "r²SCAN+rVV10": 12.42, "r²SCAN": 12.56, "LDA": 12.94, "HSE06": 11.95}, {"member": "Zn", "note": "Its own record lists a doubt. In PBEsol the wurtzite phase's gap is under 0.6 eV, where a functional's error in the gap can weigh heavily on the responses.", "r²SCAN+rVV10": 11.96, "r²SCAN": 12.06, "PBEsol": 13.09, "LDA": 12.41, "HSE06": 11.4}], "agreement": {"margin": 0.05, "all methods": {"on_each_member's_sign": {"agree": 5, "disagree": 0}, "on_each_pair's_order": {"agree": 8, "disagree": 0, "too_close_to_tell": 2}}, "r²SCAN against r²SCAN+rVV10": {"on_each_member's_sign": {"agree": 5, "disagree": 0}, "on_each_pair's_order": {"agree": 9, "disagree": 0, "too_close_to_tell": 1}, "mean_difference": 0.098, "mean_absolute_difference_as_percent_of_the_mean_size": 0.8, "mean_absolute_difference_in_changes_between_members_as_percent_of_their_mean_size": 6.4}, "LDA against r²SCAN+rVV10": {"on_each_member's_sign": {"agree": 5, "disagree": 0}, "on_each_pair's_order": {"agree": 9, "disagree": 0, "too_close_to_tell": 1}, "mean_difference": 0.41, "mean_absolute_difference_as_percent_of_the_mean_size": 3.4, "mean_absolute_difference_in_changes_between_members_as_percent_of_their_mean_size": 24.2}, "HSE06 against r²SCAN+rVV10": {"on_each_member's_sign": {"agree": 5, "disagree": 0}, "on_each_pair's_order": {"agree": 8, "disagree": 0, "too_close_to_tell": 2}, "mean_difference": -0.476, "mean_absolute_difference_as_percent_of_the_mean_size": 4.0, "mean_absolute_difference_in_changes_between_members_as_percent_of_their_mean_size": 21.6}, "PBEsol against r²SCAN+rVV10": {"on_each_member's_sign": {"agree": 4, "disagree": 0}, "on_each_pair's_order": {"agree": 5, "disagree": 0, "too_close_to_tell": 1}, "mean_difference": 0.96, "mean_absolute_difference_as_percent_of_the_mean_size": 8.2, "mean_absolute_difference_in_changes_between_members_as_percent_of_their_mean_size": 50.5}}}, {"quantity": "the wurtzite phase's e33, in C/m²", "methods_and_checks": ["DFT, for one domain at 0 K, from structures that the learned potential PET-MAD proposed. Each functional has its own relaxations. This quantity wasn't checked against measurements in GaN."], "members": [{"member": "Be", "r²SCAN+rVV10": 0.89, "r²SCAN": 0.81, "PBEsol": 0.86, "LDA": 0.94, "HSE06": 0.85}, {"member": "Mg", "r²SCAN+rVV10": 1.05, "r²SCAN": 0.98, "PBEsol": 1.01, "LDA": 1.09, "HSE06": 1.0}, {"member": "Ca", "note": "Its own record lists a doubt. In PBEsol the wurtzite phase's gap is under 0.6 eV, where a functional's error in the gap can weigh heavily on the responses.", "r²SCAN+rVV10": 1.09, "r²SCAN": 1.01, "PBEsol": 1.05, "LDA": 1.14, "HSE06": 1.01}, {"member": "Sr", "note": "Its own record lists a doubt. In r²SCAN+rVV10, r²SCAN and LDA the wurtzite phase's gap is under 0.6 eV, where a functional's error in the gap can weigh heavily on the responses.", "r²SCAN+rVV10": 0.78, "r²SCAN": 0.71, "LDA": 0.83, "HSE06": 0.77}, {"member": "Zn", "note": "Its own record lists a doubt. In PBEsol the wurtzite phase's gap is under 0.6 eV, where a functional's error in the gap can weigh heavily on the responses.", "r²SCAN+rVV10": 0.93, "r²SCAN": 0.85, "PBEsol": 0.88, "LDA": 0.96, "HSE06": 0.88}], "agreement": {"margin": 0.015, "all methods": {"on_each_member's_sign": {"agree": 5, "disagree": 0}, "on_each_pair's_order": {"agree": 9, "disagree": 0, "too_close_to_tell": 1}}, "r²SCAN against r²SCAN+rVV10": {"on_each_member's_sign": {"agree": 5, "disagree": 0}, "on_each_pair's_order": {"agree": 10, "disagree": 0}, "mean_difference": -0.076, "mean_absolute_difference_as_percent_of_the_mean_size": 8.0, "mean_absolute_difference_in_changes_between_members_as_percent_of_their_mean_size": 3.8}, "LDA against r²SCAN+rVV10": {"on_each_member's_sign": {"agree": 5, "disagree": 0}, "on_each_pair's_order": {"agree": 10, "disagree": 0}, "mean_difference": 0.044, "mean_absolute_difference_as_percent_of_the_mean_size": 4.6, "mean_absolute_difference_in_changes_between_members_as_percent_of_their_mean_size": 6.4}, "HSE06 against r²SCAN+rVV10": {"on_each_member's_sign": {"agree": 5, "disagree": 0}, "on_each_pair's_order": {"agree": 9, "disagree": 0, "too_close_to_tell": 1}, "mean_difference": -0.046, "mean_absolute_difference_as_percent_of_the_mean_size": 4.9, "mean_absolute_difference_in_changes_between_members_as_percent_of_their_mean_size": 19.2}, "PBEsol against r²SCAN+rVV10": {"on_each_member's_sign": {"agree": 4, "disagree": 0}, "on_each_pair's_order": {"agree": 6, "disagree": 0}, "mean_difference": -0.04, "mean_absolute_difference_as_percent_of_the_mean_size": 4.0, "mean_absolute_difference_in_changes_between_members_as_percent_of_their_mean_size": 8.3}}}, {"quantity": "the wurtzite phase's d33 with its plane clamped, in pm/V", "methods_and_checks": ["DFT, for one domain at 0 K, from structures that the learned potential PET-MAD proposed. Each functional has its own relaxations. This quantity wasn't checked against measurements in GaN."], "members": [{"member": "Be", "r²SCAN+rVV10": 2.45, "r²SCAN": 2.26, "PBEsol": 2.49, "LDA": 2.54, "HSE06": 2.36}, {"member": "Mg", "r²SCAN+rVV10": 3.2, "r²SCAN": 3.0, "PBEsol": 3.25, "LDA": 3.28, "HSE06": 3.05}, {"member": "Ca", "note": "Its own record lists a doubt. In PBEsol the wurtzite phase's gap is under 0.6 eV, where a functional's error in the gap can weigh heavily on the responses.", "r²SCAN+rVV10": 3.88, "r²SCAN": 3.62, "PBEsol": 3.96, "LDA": 4.03, "HSE06": 3.55}, {"member": "Sr", "note": "Its own record lists a doubt. In r²SCAN+rVV10, r²SCAN and LDA the wurtzite phase's gap is under 0.6 eV, where a functional's error in the gap can weigh heavily on the responses.", "r²SCAN+rVV10": 2.79, "r²SCAN": 2.61, "LDA": 2.94, "HSE06": 2.77}, {"member": "Zn", "note": "Its own record lists a doubt. In PBEsol the wurtzite phase's gap is under 0.6 eV, where a functional's error in the gap can weigh heavily on the responses.", "r²SCAN+rVV10": 2.66, "r²SCAN": 2.46, "PBEsol": 2.66, "LDA": 2.68, "HSE06": 2.52}], "agreement": {"margin": 0.05, "all methods": {"on_each_member's_sign": {"agree": 5, "disagree": 0}, "on_each_pair's_order": {"agree": 10, "disagree": 0}}, "r²SCAN against r²SCAN+rVV10": {"on_each_member's_sign": {"agree": 5, "disagree": 0}, "on_each_pair's_order": {"agree": 10, "disagree": 0}, "mean_difference": -0.206, "mean_absolute_difference_as_percent_of_the_mean_size": 6.9, "mean_absolute_difference_in_changes_between_members_as_percent_of_their_mean_size": 5.0}, "LDA against r²SCAN+rVV10": {"on_each_member's_sign": {"agree": 5, "disagree": 0}, "on_each_pair's_order": {"agree": 10, "disagree": 0}, "mean_difference": 0.098, "mean_absolute_difference_as_percent_of_the_mean_size": 3.3, "mean_absolute_difference_in_changes_between_members_as_percent_of_their_mean_size": 9.7}, "HSE06 against r²SCAN+rVV10": {"on_each_member's_sign": {"agree": 5, "disagree": 0}, "on_each_pair's_order": {"agree": 10, "disagree": 0}, "mean_difference": -0.146, "mean_absolute_difference_as_percent_of_the_mean_size": 4.9, "mean_absolute_difference_in_changes_between_members_as_percent_of_their_mean_size": 20.0}, "PBEsol against r²SCAN+rVV10": {"on_each_member's_sign": {"agree": 4, "disagree": 0}, "on_each_pair's_order": {"agree": 6, "disagree": 0}, "mean_difference": 0.0425, "mean_absolute_difference_as_percent_of_the_mean_size": 1.4, "mean_absolute_difference_in_changes_between_members_as_percent_of_their_mean_size": 5.2}}}, {"quantity": "the wurtzite phase's thickness coupling kt², in %", "methods_and_checks": ["DFT, for one domain at 0 K, from structures that the learned potential PET-MAD proposed. Each functional has its own relaxations. This quantity wasn't checked against measurements in GaN."], "members": [{"member": "Be", "r²SCAN+rVV10": 2.1, "r²SCAN": 1.7, "PBEsol": 1.9, "LDA": 2.2, "HSE06": 2.0}, {"member": "Mg", "r²SCAN+rVV10": 3.2, "r²SCAN": 2.8, "PBEsol": 2.9, "LDA": 3.3, "HSE06": 3.1}, {"member": "Ca", "note": "Its own record lists a doubt. In PBEsol the wurtzite phase's gap is under 0.6 eV, where a functional's error in the gap can weigh heavily on the responses.", "r²SCAN+rVV10": 3.8, "r²SCAN": 3.3, "PBEsol": 3.5, "LDA": 4.0, "HSE06": 3.4}, {"member": "Sr", "note": "Its own record lists a doubt. In r²SCAN+rVV10, r²SCAN and LDA the wurtzite phase's gap is under 0.6 eV, where a functional's error in the gap can weigh heavily on the responses.", "r²SCAN+rVV10": 1.9, "r²SCAN": 1.6, "LDA": 2.1, "HSE06": 2.0}, {"member": "Zn", "note": "Its own record lists a doubt. In PBEsol the wurtzite phase's gap is under 0.6 eV, where a functional's error in the gap can weigh heavily on the responses.", "r²SCAN+rVV10": 2.3, "r²SCAN": 1.9, "PBEsol": 2.0, "LDA": 2.3, "HSE06": 2.1}], "agreement": {"margin": 0.15, "all methods": {"on_each_member's_sign": {"agree": 5, "disagree": 0}, "on_each_pair's_order": {"agree": 7, "disagree": 0, "too_close_to_tell": 3}}, "r²SCAN against r²SCAN+rVV10": {"on_each_member's_sign": {"agree": 5, "disagree": 0}, "on_each_pair's_order": {"agree": 9, "disagree": 0, "too_close_to_tell": 1}, "mean_difference": -0.4, "mean_absolute_difference_as_percent_of_the_mean_size": 15.0, "mean_absolute_difference_in_changes_between_members_as_percent_of_their_mean_size": 8.2}, "LDA against r²SCAN+rVV10": {"on_each_member's_sign": {"agree": 5, "disagree": 0}, "on_each_pair's_order": {"agree": 8, "disagree": 0, "too_close_to_tell": 2}, "mean_difference": 0.12, "mean_absolute_difference_as_percent_of_the_mean_size": 4.5, "mean_absolute_difference_in_changes_between_members_as_percent_of_their_mean_size": 10.2}, "HSE06 against r²SCAN+rVV10": {"on_each_member's_sign": {"agree": 5, "disagree": 0}, "on_each_pair's_order": {"agree": 7, "disagree": 0, "too_close_to_tell": 3}, "mean_difference": -0.14, "mean_absolute_difference_as_percent_of_the_mean_size": 6.8, "mean_absolute_difference_in_changes_between_members_as_percent_of_their_mean_size": 22.4}, "PBEsol against r²SCAN+rVV10": {"on_each_member's_sign": {"agree": 4, "disagree": 0}, "on_each_pair's_order": {"agree": 5, "disagree": 0, "too_close_to_tell": 1}, "mean_difference": -0.275, "mean_absolute_difference_as_percent_of_the_mean_size": 9.6, "mean_absolute_difference_in_changes_between_members_as_percent_of_their_mean_size": 5.0}}}, {"quantity": "the wurtzite phase's C33, in GPa", "methods_and_checks": ["DFT, for one domain at 0 K, from structures that the learned potential PET-MAD proposed. Each functional has its own relaxations. Against measurements, the stiffness of stress-free cells in r²SCAN+rVV10 had errors of −2 to +5% (5 values) in GaN."], "members": [{"member": "Be", "r²SCAN+rVV10": 364.0, "r²SCAN": 359.0, "PBEsol": 346.0, "LDA": 370.0, "HSE06": 362.0}, {"member": "Mg", "r²SCAN+rVV10": 330.0, "r²SCAN": 326.0, "PBEsol": 311.0, "LDA": 332.0, "HSE06": 329.0}, {"member": "Ca", "note": "Its own record lists a doubt. In PBEsol the wurtzite phase's gap is under 0.6 eV, where a functional's error in the gap can weigh heavily on the responses.", "r²SCAN+rVV10": 281.0, "r²SCAN": 278.0, "PBEsol": 266.0, "LDA": 284.0, "HSE06": 284.0}, {"member": "Sr", "note": "Its own record lists a doubt. In r²SCAN+rVV10, r²SCAN and LDA the wurtzite phase's gap is under 0.6 eV, where a functional's error in the gap can weigh heavily on the responses.", "r²SCAN+rVV10": 278.0, "r²SCAN": 274.0, "LDA": 282.0, "HSE06": 278.0}, {"member": "Zn", "note": "Its own record lists a doubt. In PBEsol the wurtzite phase's gap is under 0.6 eV, where a functional's error in the gap can weigh heavily on the responses.", "r²SCAN+rVV10": 351.0, "r²SCAN": 346.0, "PBEsol": 333.0, "LDA": 358.0, "HSE06": 348.0}], "agreement": {"margin": 1.5, "all methods": {"on_each_member's_sign": {"agree": 5, "disagree": 0}, "on_each_pair's_order": {"agree": 10, "disagree": 0}}, "r²SCAN against r²SCAN+rVV10": {"on_each_member's_sign": {"agree": 5, "disagree": 0}, "on_each_pair's_order": {"agree": 10, "disagree": 0}, "mean_difference": -4.2, "mean_absolute_difference_as_percent_of_the_mean_size": 1.3, "mean_absolute_difference_in_changes_between_members_as_percent_of_their_mean_size": 2.1}, "LDA against r²SCAN+rVV10": {"on_each_member's_sign": {"agree": 5, "disagree": 0}, "on_each_pair's_order": {"agree": 10, "disagree": 0}, "mean_difference": 4.4, "mean_absolute_difference_as_percent_of_the_mean_size": 1.4, "mean_absolute_difference_in_changes_between_members_as_percent_of_their_mean_size": 5.4}, "HSE06 against r²SCAN+rVV10": {"on_each_member's_sign": {"agree": 5, "disagree": 0}, "on_each_pair's_order": {"agree": 10, "disagree": 0}, "mean_difference": -0.6, "mean_absolute_difference_as_percent_of_the_mean_size": 0.6, "mean_absolute_difference_in_changes_between_members_as_percent_of_their_mean_size": 5.8}, "PBEsol against r²SCAN+rVV10": {"on_each_member's_sign": {"agree": 4, "disagree": 0}, "on_each_pair's_order": {"agree": 6, "disagree": 0}, "mean_difference": -17.5, "mean_absolute_difference_as_percent_of_the_mean_size": 5.3, "mean_absolute_difference_in_changes_between_members_as_percent_of_their_mean_size": 4.4}}}]}